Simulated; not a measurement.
{"step": "Ir(EtCp)(chd)* → Ir(cyclo[CH2CHCHCHCHCH])(EtCp)* + H*", "abbreviations": {"EtCp": "ethylcyclopentadienyl, C7H9", "chd": "1,3-cyclohexadiene, C6H8"}, "face": "Ir(211)", "about": "Part of a network of reactions for the thermal atomic layer deposition of Ir on itself. The slab was cut from the crystal at rev-vdW-DF2's lattice (a = 3.859 Å), and is 8.5 Å thick, with its lowest 50% of atoms held. It has (111) terraces three atoms wide, between (100) steps. In rev-vdW-DF2's tests of this slab with Cl, CO and an adatom, a finer k-mesh than the energies' moved an energy of adsorption by up to 0.008 eV (0.4%), a wider cell (where the site was the same) by 0.009 eV (0.5%), and more held layers by 0.02 eV (1.2%), where the percentages are of those energies' mean size.", "method": "Plane-wave PAW DFT in our DFT code. rev-vdW-DF2 made the structures and vibrations, from starts that learned potentials proposed, and r²SCAN+rVV10, optB88-vdW and RPBE are single points on those structures. optB88-vdW is close kin to rev-vdW-DF2, so their agreement shows little, and RPBE has no dispersion, so it binds large fragments too weakly. A star marks what is adsorbed. Each fragment is alone in its cell on a clean face, where a film that grows is crowded and rough. Energies are electronic, with no zero-point energy unless they say so. The slab is Ir120, with its lowest 60 atoms held, in a cell of 1.82 nm² by 27.5 Å, with a dipole correction. Its k-mesh is 2×2 shifted for structures and 2×2 shifted for energies, which are extrapolated from a Gaussian smearing of 0.2 eV. Each energy had a search for lower electronic states. rev-vdW-DF2's also tested for a magnet, and the other methods have spin only where it found one. Wavenumbers are with the slab held still, so by the reduced mass the stretch of a bond to one of its atoms is too low, by up to about half where that atom is much the lighter. Reactants and products are each at their lowest found, and apart, from runs that aren't among those timed here. For a metal complex that any cycle doses, a whole silane, H2, O2, O3 and N2O, that is only among the forms in which it lands from the gas. Free molecules and solids were relaxed in rev-vdW-DF2 too, in cells and meshes of their own, and each method has one cutoff for them and the slab. Atoms count as bonded within 1.22 times the sum of their covalent radii plus 0.1 Å, and hollows of different stacking aren't told apart.", "search": "The learned potential PET-MAD began 18 scans and 40 guesses with the bonds half made, and refined the lowest, which it also tried at 24 other places. Another learned potential climbed from 32 copies of the lowest tops. DFT tried 2 of the lowest paths, and a lower one may exist. Moves between sites and conformers are taken to be faster than the step. One calculator jumped between all these structures, which is the likely cause of any warning on its trajectory's energy.", "known_errors": ["Against 15 barriers of small molecules on Ru, Rh, Ir and NiAl, derived from measurements (three are those of functionals that match molecular beams, one of them RPBE), the mean absolute error was 0.41 eV (46% of the mean size) in rev-vdW-DF2, 0.50 (55%) in r²SCAN+rVV10, 0.35 (39%) in optB88-vdW and 0.16 (18%) in RPBE. On average rev-vdW-DF2 put the 7 from the gas 0.56 eV (77%) too low, the 5 splittings on the surface 0.29 eV (31%) too low and the 3 recombinations 0.28 eV (22%) too high. In rev-vdW-DF2, 29 differences between them of over 0.2 eV (0.87 on average) were 58% off, and 86% had the right sign. So rev-vdW-DF2 missed our pass mark (0.2 eV and 25%, with differences under 50% off and 85% right in sign). RPBE met it. Trends between faces are barely tested. No measured case had a halogen, a precursor or a large ligand, or was on Mo or a silicide.", "In all 26 whole reactions that were checked against tabulated enthalpies (of metal halides, carbonyls and RuO₄), all four methods put the way from the gaseous precursor to the film too far uphill, by a mean 1.6 to 1.9 eV a molecule (47% to 57% of the mean size). Their spread doesn't show this error, and how it's shared among the steps is unknown.", "A random 162 steps were searched again on PET-MAD alone, about three times as hard and from another seed. In rev-vdW-DF2 its top was over 0.1 eV lower (about 14% of a typical barrier) in 24, and that much higher in 11. Only 10 of the lower ones were converged saddles that lead to the products, and those were at most 0.5 eV lower.", "As a test of the program alone, VASP made r²SCAN+rVV10 single points on the same structures for 1099 steps of smaller fragments without spin. Its barriers differed from our DFT code's by a mean 0.004 eV (0.6% of their mean size), and by at most 0.03."], "outcome": "The top is a saddle that was converged on DFT's forces, with a negative curvature along its mode. DFT relaxations from its two sides gave the structures before and after it. Those could stop at 0.05 eV/Å, so either may be a shelf and no true minimum. It's the highest point of a path of several stages, not all of which DFT followed. The reactants are still whole on both sides of this saddle, so it only changes how they're bound. A further search went on from there towards the products, and its top lies 0.11 eV lower in rev-vdW-DF2.", "top_above_the_reactants_eV": {"rev-vdW-DF2": 0.13, "r²SCAN+rVV10": 0.15, "optB88-vdW": 0.11, "RPBE": 0.12, "range": "0.04 eV, 31% of their mean size (0.04 eV without RPBE)"}, "top_above_the_free_molecule_eV": {"rev-vdW-DF2": -4.84, "r²SCAN+rVV10": -5.53, "optB88-vdW": -4.73, "RPBE": -1.8, "range": "3.73 eV, 88% of their mean size (0.80 eV without RPBE)", "signs": "agree"}, "reaction_energy_eV": {"rev-vdW-DF2": -1.3, "r²SCAN+rVV10": -1.5, "optB88-vdW": -1.22, "RPBE": -1.23, "range": "0.28 eV, 21% of their mean size (0.28 eV without RPBE)", "signs": "agree"}, "rates": {"about": "By transition-state theory, at kT/h over the highest in free energy of the top and the two sides, with no tunnelling, diffusion or count of equivalent paths. Where two fragments meet, a constant is per site, and is to be multiplied by both coverages. The adsorbate's atoms vibrate harmonically on a rigid slab, with imaginary modes and those under 50 cm⁻¹ raised to that, which understates the entropy of what is loosely bound.", "°C": [200, 300, 400], "forward": {"rev-vdW-DF2_zero_point_change_to_the_top_eV": -0.01, "rev-vdW-DF2_prefactor_over_the_top_at_300_°C_per_s": "4.1e+12", "log10_rate_constant_per_s": {"rev-vdW-DF2": [11.3, 11.5, 11.7], "r²SCAN+rVV10": [11.1, 11.4, 11.6], "optB88-vdW": [11.5, 11.8, 11.9], "RPBE": [11.5, 11.7, 11.8], "range": [0.4, 0.4, 0.3], "range_without_RPBE": [0.4, 0.4, 0.3]}}, "backward": {"rev-vdW-DF2_zero_point_change_to_the_top_eV": 0.09, "rev-vdW-DF2_prefactor_over_the_top_at_300_°C_per_s": "1.0e+13", "log10_rate_constant_per_s": {"rev-vdW-DF2": [-3.2, -0.4, 1.6], "r²SCAN+rVV10": [-5.5, -2.3, 0.0], "optB88-vdW": [-2.1, 0.5, 2.3], "RPBE": [-2.3, 0.3, 2.2], "range": [3.4, 2.8, 2.3], "range_without_RPBE": [3.4, 2.8, 2.3]}}, "from_the_gas": {"about": "Of an ideal gas that is trapped at every collision, and then either leaves or takes this step, on 15 sites a nm².", "collisions_per_site_and_s_at_10_Pa": [4200.0, 3800.0, 3500.0], "log10_chance_per_collision": {"rev-vdW-DF2": [0.0, 0.0, 0.0], "r²SCAN+rVV10": [0.0, 0.0, 0.0], "optB88-vdW": [0.0, 0.0, 0.0], "RPBE": [0.0, 0.0, 0.0], "range": [0.0, 0.0, 0.0], "range_without_RPBE": [0.0, 0.0, 0.0]}}}, "in_rev-vdW-DF2": {"apart": {"Ir(EtCp)(chd)*": "Ir to 5 Ir; C to 1 Ir (×5)", "Ir(cyclo[CH2CHCHCHCHCH])(EtCp)*": "Ir to 5 Ir; C to 1 Ir (×8)", "H*": "H to 2 Ir"}, "along_the_path": {"before": {"eV_against_the_top_on_the_structures_mesh": -0.13, "parting_C24–H26_Å": 1.11, "bonded": "Ir to 5 Ir; C to 1 Ir (×5)"}, "top": {"eV_against_the_top_on_the_structures_mesh": 0.0, "parting_C24–H26_Å": 1.14, "bonded": "Ir to 5 Ir; C to 1 Ir (×5)"}, "after": {"eV_against_the_top_on_the_structures_mesh": -0.32, "parting_C24–H26_Å": 1.15, "bonded": "Ir to 5 Ir; C to 1 Ir (×6)"}}, "at_the_top": {"bonds_to_the_slab_Å": {"Ir1–Ir(s)": [2.6, 2.71, 2.73, 2.77, 2.91], "C9–Ir(s)": [2.21], "C10–Ir(s)": [2.19], "C14–Ir(s)": [2.12], "C16–Ir(s)": [2.17], "C30–Ir(s)": [2.14]}, "own_bonds_Å": {"C2–C6": 1.53, "C6–C9": 1.51, "C9–C10": 1.45, "Ir1–C12": 2.27, "C10–C12": 1.52, "C12–C14": 1.52, "C9–C16": 1.49, "C14–C16": 1.53, "Ir1–C20": 2.16, "C18–C20": 1.43, "Ir1–C22": 2.19, "C20–C22": 1.44, "C22–C24": 1.51, "C24–H26": 1.14, "C24–C27": 1.53, "C18–C30": 1.45, "C27–C30": 1.52}, "bader_charge_e": -0.12, "bader_charges_e": {"Ir1": 0.22, "C2": 0.01, "C6": 0.07, "C9": -0.09, "C10": -0.1, "C12": -0.09, "C14": -0.09, "C16": -0.11, "C18": -0.05, "C20": -0.1, "C22": -0.08, "C24": 0.03, "C27": 0.05, "C30": -0.09}, "work_function_eV": {"clean": 5.53, "with_it": 4.45}, "d_band_centre_of_the_bonded_atoms_when_clean_eV": -2.08, "largest_move_of_a_slab_atom_Å": 0.15, "wavenumbers_cm-1": "97i 51 61 72 86 96 122 127 142 173 189 212 242 246 259 275 353 392 396 426 432 445 515 530 563 572 607 632 711 722 759 790 799 816 833 849 859 869 876 901 909 913 948 949 966 972 985 999 1027 1040 1053 1066 1092 1103 1108 1143 1164 1179 1195 1208 1230 1240 1256 1301 1310 1318 1341 1355 1358 1381 1402 1412 1416 1423 1437 1439 2431 2863 2879 2880 2924 2933 2950 2957 2968 2986 2987 2994 3010 3034 3051 3066 3079", "structure_Å": "Ir1 0.00 0.00 0.93; C2 6.73 -1.66 2.76; H3 7.49 -1.51 3.54; H4 7.17 -1.38 1.79; H5 6.50 -2.74 2.72; C6 5.48 -0.82 3.05; H7 5.74 0.25 3.04; H8 5.13 -1.05 4.08; C9 4.31 -1.05 2.13; C10 3.25 -0.09 1.93; H11 3.31 0.90 2.41; C12 1.91 -0.80 1.86; H13 1.57 -0.86 2.92; C14 2.33 -2.19 1.39; H15 1.63 -3.00 1.62; C16 3.77 -2.41 1.82; H17 3.97 -3.22 2.55; C18 -1.34 1.71 2.35; H19 -1.00 2.74 2.17; C20 -0.42 0.77 2.90; H21 0.50 1.12 3.38; C22 -0.81 -0.62 2.86; H23 -0.16 -1.34 3.35; C24 -2.28 -1.00 2.90; H25 -2.45 -1.71 3.73; H26 -2.57 -1.63 2.00; C27 -3.23 0.19 3.01; H28 -4.24 -0.09 2.71; H29 -3.28 0.49 4.08; C30 -2.75 1.41 2.23; H31 -3.40 2.28 2.37; Ir(s) -0.34 1.55 -1.34; Ir(s) 0.22 -1.17 -1.38; Ir(s) 2.07 0.69 -0.71; Ir(s) -2.56 1.12 0.12; Ir(s) -1.99 -1.61 0.04; Ir(s) 4.43 -0.21 0.08; Ir(s) 2.62 -2.07 -0.71; Ir(s) 4.97 -2.95 0.10"}}, "notes": ["Whatever has over nine atoms other than H is in a wider cell than the rest. Each energy is taken against its own cell's clean slab."], "doubts": ["Some of these results are doubtful; see the notes after them."], "notes_on_the_results": {"doubts": ["Ir(EtCp)(chd)* has a ring that lies on the slab, and holds its Ir by only one carbon, so it's well on the way to splitting.", "Ir(cyclo[CH2CHCHCHCHCH])(EtCp)* has a ring that lies on the slab, and holds its Ir by only one carbon, so it's well on the way to splitting."]}, "run_times": ["a search for a fragment's poses with the learned potential PET-MAD (151 atoms): 2,101 s on 16 vCPUs (AMD EPYC).", "a search for a step's saddles with the learned potential PET-MAD, 2 runs (151 atoms): 3,027 to 4,046 s each on 16 vCPUs (AMD EPYC, Intel Xeon).", "rev-vdW-DF2 search for a saddle and its ends in our DFT code, with the learned potential PET-MAD choosing the steps, 3 runs (151 atoms): 1,552 to 3,610 s each on 16 vCPUs (AMD EPYC, Intel Xeon).", "rev-vdW-DF2 relaxation of a slab in our DFT code (120 atoms): 117 s on 16 vCPUs (AMD EPYC).", "rev-vdW-DF2 single point on a slab in our DFT code, with a search for lower electronic states, 3 runs (120 to 151 atoms): 104 to 699 s each on 16 vCPUs (AMD EPYC).", "r²SCAN+rVV10 single point on a slab in our DFT code, with a search for lower electronic states, 2 runs (120 to 151 atoms): 311 to 597 s each on 16 vCPUs (AMD EPYC, Intel Xeon).", "optB88-vdW single point on a slab in our DFT code, with a search for lower electronic states, 2 runs (120 to 151 atoms): 110 to 120 s each on 16 vCPUs (AMD EPYC).", "RPBE single point on a slab in our DFT code, with a search for lower electronic states, 2 runs (120 to 151 atoms): 76 to 80 s each on 16 vCPUs (AMD EPYC).", "searches for saddles and their ends with a learned potential, and not DFT (151 atoms): 33 s on one shared H100.", "rev-vdW-DF2 force constants of an adsorbate by finite differences in our DFT code, 6 runs (151 atoms): 1,557 to 3,029 s each on 16 vCPUs (AMD EPYC, Intel Xeon)."]}